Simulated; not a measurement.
{"formula": "V3W2Ru", "space_group": "P4/mmm", "property": "relaxed structure and formation energy", "method": {"name": "r²SCAN", "program": "dft", "known_error": "On alloys and other crystals with few anions or none in our tests, it missed measured formation enthalpies by 0.05 eV per atom and volumes by 1.5% on average. Its competing phases and elements may have used any of our builds. Put on one zero, their energies agreed within 0.13 meV per atom in nine of ten, but about one magnetic run in fifty ended in another state."}, "notes": ["A learned potential took the relaxation's first steps, and DFT finished it. No distortion of lower symmetry was looked for, except any that an order of spins or orbitals brings, so the crystal may be unstable against one.", "The values with spin–orbit coupling rest on a further run, with no atom moved. All the others leave it out.", "The hull is built from a list of measured and predicted phases of these elements, in the same method. Most of those were relaxed by a learned potential and then loosely by DFT, which in a few left the potential's cell as it was.", "In our tests the cohesive energies of 22 transition metals missed by 0.4 eV per atom on average, and a compound carries its elements' errors in proportion.", "The states at the Fermi level are averaged over about 0.1 eV.", "A label such as V1 counts that element's sites, in the structure's order.", "The formation energy is relative to bcc V, bcc W and hcp Ru.", "Our list of phases has no other structure of this formula, so none was compared."], "values": {"formation_energy_eV_per_atom": -0.209, "energy_above_hull_meV_per_atom": 36, "cohesive_energy_eV_per_atom": 6.25, "band_gap_eV": 0.0, "states_at_fermi_level_per_eV_per_atom": 0.53, "unenhanced_sommerfeld_coefficient_mJ_per_K2_per_mol_of_atoms": 1.24, "density_g_per_cm3": 12.21, "volume_Å3_per_atom": 14.09, "magnetic_order": "none", "formation_energy_with_spin_orbit_eV_per_atom": -0.201, "band_gap_with_spin_orbit_eV": 0.0, "states_at_fermi_level_with_spin_orbit_per_eV_per_atom": 0.55, "dimensions_of_bonding": 3, "is_polar": false, "nearest_neighbours_Å": {"V–Ru": 2.62, "V–W": 2.64}, "neighbours": {"V1": "8 W at 2.65 Å and 6 V (4 at 3.04 and 2 at 3.08 Å)", "V2": "4 Ru at 2.62 Å, 4 W at 2.64 Å and 6 V (1 at 3.00, 4 at 3.04 and 1 at 3.08 Å)", "W": "8 V (4 at 2.64 and 4 at 2.65 Å), 1 Ru at 3.03 Å and 5 W (4 at 3.04 and 1 at 3.09 Å)", "Ru": "8 V at 2.62 Å, 2 W at 3.03 Å and 4 Ru at 3.04 Å"}, "lowest_mixture_of_other_formulas": [{"formula": "V5Ru2", "space_group": "C2/m", "share_of_atoms": 0.5, "formation_energy_eV_per_atom": -0.361, "structure_is_by_analogy": true}, {"formula": "V2W7", "space_group": "P-3m1", "share_of_atoms": 0.429, "formation_energy_eV_per_atom": -0.087, "structure_is_by_analogy": true}, {"formula": "V2Ru", "space_group": "I4/mmm", "share_of_atoms": 0.071, "formation_energy_eV_per_atom": -0.374, "structure_is_from": "OQMD"}], "energy_above_that_mixture_meV_per_atom": 36}, "structure": {"cell": {"a": 3.038, "c": 9.159}, "sites": [["V", "1a", 0, 0, 0], ["V", "2g", 0, 0, 0.336], ["W", "2h", 0.5, 0.5, 0.1687], ["Ru", "1d", 0.5, 0.5, 0.5]], "relaxed_in": "r²SCAN", "before_relaxation": {"source": "a calculated one from the Alexandria database", "space_group": "P4/mmm", "cell": {"a": 3.056, "c": 9.223}, "sites": [["V", "1a", 0, 0, 0], ["V", "2g", 0, 0, 0.335], ["W", "2h", 0.5, 0.5, 0.1688], ["Ru", "1d", 0.5, 0.5, 0.5]]}}, "notes_on_the_results": {"notes": ["No lower state came from starting with parallel or opposed spins."]}, "run_times": {"relaxation_and_ground_state": ["The learned potential PET-OMat, first guess at the structure, which DFT may not use (6 atoms): 7 s on 4 vCPUs (Intel Xeon).", "r²SCAN single point, 19 runs: from 6 s (6 atoms, 384 k-points, light settings) to 31 s (12 atoms, 196 k-points, spin-polarised, light settings) on 4 vCPUs (AMD EPYC), summing to 4.8 min.", "r²SCAN relaxation (6 atoms, 432 k-points, 5 steps): 13 s on 4 vCPUs (AMD EPYC).", "r²SCAN single point with band energies (6 atoms, 486 k-points, bands at 234 k-points): 16 s on 4 vCPUs (AMD EPYC).", "r²SCAN single point with density of states (6 atoms, 200 k-points, 1,600-point k-mesh for the density of states): 11 s on 4 vCPUs (AMD EPYC).", "r²SCAN+SOC single point with density of states (6 atoms, 200 k-points, 1,600-point k-mesh for the density of states): 10 s on 16 vCPUs (AMD EPYC).", "Together these used 25 vCPU-minutes."]}}